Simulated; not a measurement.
{"formula": "Ba2Bi3", "space_group": "P4/mbm", "property": "electric field gradients and quadrupole couplings", "method": {"name": "r²SCAN+rVV10", "program": "dft", "known_error": "In our tests on 74 crystals, 83 quadrupole couplings of various elements lay typically 10% from the measured ones, and within 25% four times in five, though small ones can be far off."}, "notes": ["The gradients are for atoms at rest. Vzz is the tensor's principal value of largest size. A coupling is the size of eQVzz/h, for the isotope's tabulated quadrupole moment Q (Stone, IAEA, INDC(NDS)-0833, 2021, and for Bi arXiv:2503.19488). A site's number counts its element's sites in the structure's order. The gradients are calculated with harder PAW data than usual, which can change the gradients at elements other than Bi by about a tenth.", "Spin–orbit coupling is left out, which can move the gradients at and beside Bi. In our tests it moved some heavy elements' by next to nothing, and Bi's in Bi₂Se₃ by over half."], "caution": "Some of these results are doubtful; see the notes after them.", "values": {"sites": {"Ba": {"Vzz_1e21_V_per_m2": 4.73, "asymmetry": 0.04, "isotope": "137Ba", "quadrupole_coupling_size_MHz": 27.0, "highest_NQR_line_MHz": 13.5}, "Bi1": {"Vzz_1e21_V_per_m2": -92.2, "asymmetry": 0.0, "Vzz_axis": "along c", "isotope": "209Bi", "quadrupole_coupling_size_MHz": 941, "highest_NQR_line_MHz": 157}, "Bi2": {"Vzz_1e21_V_per_m2": -82.5, "asymmetry": 0.3, "Vzz_axis": "along c", "isotope": "209Bi", "quadrupole_coupling_size_MHz": 842, "highest_NQR_line_MHz": 139}}}, "structure": {"cell": {"a": 8.676, "c": 5.102}, "sites": [["Ba", "4g", 0.176, 0.676, 0], ["Bi", "2b", 0, 0, 0.5], ["Bi", "4h", 0.3724, 0.8724, 0.5]], "relaxed_in": "r²SCAN+rVV10", "starting_structure": "a calculated one from the Alexandria database"}, "ground_state": {"method": "r²SCAN+rVV10", "program": "dft", "energy_above_hull_meV_per_atom": 57, "magnetic_order": "none"}, "notes_on_the_results": {"notes": ["By Löwdin's projections, Bi1's p orbital along the axis of Vzz holds 1.42 electrons, and the two across it 0.95 each on average; Bi2's p orbital along the axis of Vzz holds 1.39 electrons, and the two across it 1.04 each on average. These counts move charge from anions to cations, so they compare only between sites with like neighbours, and to about 0.03 electron. In our tests such counts followed large changes of a gradient, but not always those of about 10%.", "At Ba, a coarser mesh of k-points may change the gradient by up to a quarter, or by 0.04 × 10²¹ V/m² where it is small.", "The remaining notes are on the crystal's structure and ground state.", "The crystal lies 57 meV per atom above another structure of this formula, a measured one (COD 4311686) in space group Immm.", "Spin–orbit coupling takes the ground state's density of states at the Fermi level from 0.59 to 0.88 per eV per atom. So large a change may come from a sharp peak, and is then unreliable."]}, "run_times": {"this_property": ["r²SCAN+rVV10 single point with electric field gradients, 2 runs (10 atoms, 800 eV cutoff): 56 s (1,024 k-points) and 60 s (504 k-points) on 16 vCPUs (Intel Xeon).", "r²SCAN+rVV10 single point (10 atoms, 250 k-points): 68 s on 4 vCPUs (Intel Xeon).", "Together these used 35 vCPU-minutes."]}}